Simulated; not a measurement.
{"formula": "RbRuF6", "space_group": "R-3m", "property": "magnetocrystalline anisotropy and orbital moments", "method": {"name": "r²SCAN with spin–orbit coupling, in the projected form, by second variation", "program": "dft", "known_error": "On insulators with first-row d³ or high-spin d⁵ ions in our tests, it missed the measured anisotropy by up to 0.35 meV per magnetic atom. On eight of those in the DFT code, second variation missed by up to 0.13 meV, which was half of that crystal's measured value, and gave the wrong sign for one with a tiny anisotropy. r²SCAN has no unique form for spins that can tilt. On 60 random magnets with small cells, in the DFT code but with older PAW data and coarser k-meshes, the spin–orbit part in its multicollinear form, which we trust less, differed from the projected form's by a median of 21%, and had the other sign for 6. In the projected form, second variation came within 10% of self-consistent runs for 56 of the 58 of those that had both."}, "notes": ["In the calculated order, spins are opposed in all of the Ru–Ru pairs at 5.12 Å and in none at 6.73 Å. The real crystal's pattern can be another.", "With 4d and 5d ions we have set three insulators against measurements, whose sizes are uncertain by a factor of two or three. For SrRu₂O₆ and NaOsO₃ r²SCAN gave the measured easy axis, but a smaller size, by up to about five times, or fifteen with canting left out. For (NH₄)₂ReF₆, with rubidium standing in for its ammonium, it gave about twice the size that a powder's susceptibility suggests, and the other sign.", "The anisotropy is for 0 K, and includes the dipolar energy. We haven't tested the orbital moments against measurements.", "The remaining notes are on the crystal's structure and ground state.", "r²SCAN can choose the wrong magnetic order, or give one to a crystal that really has none."], "caution": "Some of these results are doubtful; see the notes after them.", "values": {"anisotropy_constant_MJ_per_m3": -0.43, "anisotropy_energy_meV_per_magnetic_atom": -0.34, "easy_plane_at_right_angles_to": "c", "direction_is_clear_of_the_known_error": false, "orbital_moments_μB": {"spins along c": {"Ru": -0.027, "F": 0.004}, "spins along a": {"Ru": -0.029, "F": 0.004}}}, "structure": {"cell": {"a": 7.708, "c": 7.566}, "sites": [["Rb", "3a", 0, 0, 0], ["Ru", "3b", 0, 0, 0.5], ["F", "18h", 0.113, 0.887, 0.6456]], "relaxed_in": "r²SCAN", "starting_structure": "a calculated one from the Materials Project"}, "ground_state": {"method": "r²SCAN", "program": "dft", "energy_above_hull_meV_per_atom": 0, "magnetic_order": "antiferromagnetic"}, "notes_on_the_results": {"notes": ["Spin–orbit coupling is added to the collinear state by second variation. In r²SCAN the spin moments within atomic spheres are Ru ±1.63, F ±0.12 μB. Without spin–orbit coupling, and on a rough k-mesh, the gap is about 2.3 eV.", "The spins come out lying in the plane at right angles to c. Along c they cost 0.345 meV per magnetic atom more, so K = −0.43 MJ/m³. In our tests on insulators semilocal functionals have missed by as much as this K, so which direction is easiest is in some doubt.", "In meV per magnetic atom, the energy along a less that along c is made of −0.350 from spin–orbit coupling in second variation and +0.005 from the dipolar fields between the atoms (without a sample's shape). Half the change in each element's spin–orbit energy is Rb −0.003, Ru −0.340, F −0.004. That splits what two elements cause together equally between them, and would add up to the first part if second order were exact.", "Orbital moments are means over a site's atoms, projected on orthogonalised (Löwdin) atomic orbitals, in second variation, and positive where parallel to the atom's spin.", "The dipolar part is summed over the spin density of the run without spin–orbit coupling. It leaves out each atom's field on itself, taking an atom to be all the points that lie nearest to it. With touching spheres as the atoms, it would be +0.004 meV per magnetic atom, in place of +0.005.", "In its projected form, r²SCAN sees the spin density only along the direction that is being tested, so a tilt of the spins away from that direction has no exchange field.", "The finest k-mesh has 400 points, with a smearing of 0.05 eV. The directions are compared by their free energies at that smearing. The PAW data and the cutoff, of 627 eV, are the defaults of the DFT code.", "The remaining notes are on the crystal's structure and ground state.", "Without a U, the gap in r²SCAN of a compound with moments on an open d shell can be several times too narrow.", "The ground state leaves out spin–orbit coupling, which is strong on Ru, and can change or remove the moments, and with them the order and any gap."]}, "run_times": {"this_property": ["r²SCAN single point (16 atoms, 50 k-points, spin-polarised): 26 s on 4 vCPUs (Intel Xeon).", "NumPy and SciPy, dipolar sum over the spin density: 18 s on 4 vCPUs (Intel Xeon).", "r²SCAN single point with force-theorem magnetic anisotropy, continued from the converged state, 2 runs (16 atoms, 50 k-points, spin-polarised): 91 s and 3.5 min (400-point k-mesh for the non-self-consistent bands) on 4 vCPUs (Intel Xeon).", "Together these used 23 vCPU-minutes."]}}